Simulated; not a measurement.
{"reaction": "Zn(iPr-amd)2 → Zn(iPr-amd) + iPr-amd", "what": "Loss of iPr-amd from bis(N,N'-diisopropylacetamidinato)zinc as a radical, in the gas", "ligands": {"iPr-amd": "N,N'-diisopropylacetamidinato"}, "about": "Each species is calculated as one uncharged molecule in vacuum, in its lowest form found, whatever its form in a real solid, liquid or vapour. Molecules are chosen to fill series, and some have never been made.", "series": ["Loss of iPr-amd from M(iPr-amd)2 as a radical, in the gas", "Loss of X from ZnX2 as a radical, in the gas", "Loss of iPr-amd from Zn(iPr-amd)Z as a radical, in the gas"], "method": {"program": "The DFT code, in Gaussian basis sets, with all electrons and scalar relativity (X2C).", "structures": "Shapes, conformers and spins were searched with the learned potential OrbMol-v2. The lowest few of each spin were then relaxed in PBE0-D3(BJ), which also gave the harmonic vibrations. That used x2c-TZVPPall on C and H, and the energies' basis on other atoms.", "energies": "Single points on those structures, each with a search for lower electronic states, in x2c-TZVPPall (quadruple zeta from K on) with added diffuse functions, and with no counterpoise correction. Open shells are unrestricted, and so is a singlet where that lowers it. Each species has the spin that is lowest in ωB97M-V, which is the main method. ωB97M(2) is a double hybrid.", "thermal_terms": "An ideal gas at 1 bar, of rigid rotors with PBE0-D3(BJ)'s unscaled harmonic vibrations. The entropy of modes under about 100 cm⁻¹ is damped by Grimme's formula. Only one conformer counts, so entropies and free energies of floppy molecules are rough. All the methods share these terms, and the spin–orbit shift.", "charges_and_bond_orders": "Intrinsic charges and spin populations come from the DFT code's own form of intrinsic atomic orbitals, and bond orders are Wiberg–Mayer indices in similar orbitals.", "spin_orbit_coupling": "Only degenerate radicals' first-order lowering is counted, from their PBE0 orbitals, or for a free atom from the DFT code's built-in PBE atom."}, "check_against_measurements": "This reaction counts as unchecked, as the check had too few cases like it. On 36 measured main-group bond enthalpies (nearly all to H, halogens or alkyls, and none of them to Ga or In), ωB97M-V is off by a mean of 10 kJ/mol (3.1%), and passes the marks that were set beforehand.", "check_of_the_search": "Of 139 random reactions that were searched again, with 2.5 times the effort and other random starts, 0 of 263 species and 2 of 32 saddles came out over 4 kJ/mol lower. The largest fall in a barrier was 41 kJ/mol (13%). The reaction enthalpies moved by a mean of 0.1 kJ/mol (0.04%). That leaves out 1 whose repeat hadn't ended.", "products_less_reactants": {"enthalpy_at_298_K_kJ_per_mol": {"ωB97M-V": 377.7, "PBE0-D3(BJ)": 364.0, "r²SCAN-D4": 355.1, "ωB97M(2)": 384.4}, "agreement": "The 4 values agree on its sign. They span 29 kJ/mol, or 8% of ωB97M-V's.", "its_parts_kJ_per_mol": {"ωB97M-V electronic energy": 387.0, "spin–orbit shift": 0.0, "PBE0-D3(BJ) zero-point energy": -7.9, "heating to 298 K": -1.4}, "PBE0-D3(BJ)_entropy_at_298_K_J_per_mol_K": 210, "ωB97M-V_Gibbs_energy_at_1_bar_kJ_per_mol": {"298 K": 315, "500 K": 269, "700 K": 222}, "D3(BJ)_dispersion's_part_of_PBE0's_value_kJ_per_mol": 26.1}, "the_broken_bond_in_PBE0-D3(BJ)": {"ligand": "iPr-amd", "binds": "by 2 of its 2 possible donor atoms", "distances_Å": {"Zn–N": [2.02, 2.026]}, "sum_of_those_bonds'_orders": 0.5, "ligand's_intrinsic_charge_e": -0.7, "ligand's_Bader_charge_e": -0.6, "electronic_energy_to_part_the_unrelaxed_fragments_kJ_per_mol": 406, "their_relaxation_afterwards_kJ_per_mol": {"the rest": -1, "the ligand": -33}}, "ceilings_on_the_rate": {"method": "A rough ceiling, as no path was searched: the equilibrium constant, times the rate at which the two products would rejoin if every collision of hard spheres 5 Å across did so, and at most kT/h. A barrier to rejoining, a change of spin or the need to line up makes the real rate lower, perhaps by powers of ten. It's the forward rate alone, in the high-pressure limit, so a small molecule at a reactor's pressure can be far slower, and a surface far faster. The rates aren't checked against measurements, and an error of 10 kJ/mol changes one 8-fold at 300 °C. The methods share their entropies, whose error can be tenfold too, and isn't in the spread.", "200 °C": {"log10_of_the_rate_per_s": {"ωB97M-V": -20.7, "PBE0-D3(BJ)": -19.2, "r²SCAN-D4": -18.2, "ωB97M(2)": -21.5}, "spread_across_methods_in_powers_of_ten": 3.2, "in_ωB97M-V": {"set_by": "the products' parting", "ΔH_kJ_per_mol": 376, "log10_of_the_prefactor_of_exp(−ΔH/RT)_per_s": 20.8}}, "300 °C": {"log10_of_the_rate_per_s": {"ωB97M-V": -13.4, "PBE0-D3(BJ)": -12.1, "r²SCAN-D4": -11.3, "ωB97M(2)": -14.0}, "spread_across_methods_in_powers_of_ten": 2.7, "in_ωB97M-V": {"set_by": "the products' parting", "ΔH_kJ_per_mol": 375, "log10_of_the_prefactor_of_exp(−ΔH/RT)_per_s": 20.8}}, "400 °C": {"log10_of_the_rate_per_s": {"ωB97M-V": -8.2, "PBE0-D3(BJ)": -7.1, "r²SCAN-D4": -6.4, "ωB97M(2)": -8.7}, "spread_across_methods_in_powers_of_ten": 2.3, "in_ωB97M-V": {"set_by": "the products' parting", "ΔH_kJ_per_mol": 373, "log10_of_the_prefactor_of_exp(−ΔH/RT)_per_s": 20.8}}}, "species": [{"species": "Zn(iPr-amd)2", "name": "bis(N,N'-diisopropylacetamidinato)zinc", "formula": "C16H34N4Zn", "spin": "singlet", "starts_relaxed": {"by the learned potential": 52, "by DFT, until clearly higher": 2}, "in_PBE0-D3(BJ)": {"bonds_to_the_centre": [{"ligand": "iPr-amd", "count": 2, "binds": "by 2 of its 2 possible donor atoms", "distances_Å": {"Zn–N": [2.02, 2.026]}, "sum_of_those_bonds'_orders": 0.5, "ligand's_intrinsic_charge_e": -0.7}], "angles_degrees": {"N–Zn–N": [66, 134, 135, 136]}, "centre's_charge_e": {"intrinsic": 1.4, "Bader": 1.2}, "dipole_moment_D": 0.04, "highest_filled_level_eV": -5.46, "orbital_gap_eV": 5.21, "zero_point_energy_kJ_per_mol": 1279.5, "entropy_at_298_K_J_per_mol_K": 759, "strongest_harmonic_infrared_bands_[cm⁻¹,km/mol]": [[1359, 192], [1463, 181], [1581, 1327], [3040, 187], [3118, 397]], "atoms_Å": "Zn 0.000 0.000 0.000; C 3.021 1.776 -1.203; C 3.034 0.256 -1.246; C 2.911 -0.245 -2.681; N 1.958 -0.242 -0.430; C 1.992 -1.374 0.252; C 3.232 -2.200 0.397; N 0.820 -1.680 0.783; C 0.575 -2.744 1.719; C 0.975 -2.345 3.136; C -0.899 -3.108 1.658; H 2.065 2.149 -1.580; H 3.139 2.133 -0.179; H 3.820 2.197 -1.816; H 3.999 -0.084 -0.846; H 1.962 0.089 -3.109; H 3.723 0.135 -3.308; H 2.929 -1.336 -2.720; H 3.999 -1.633 0.929; H 3.638 -2.455 -0.583; H 3.045 -3.121 0.945; H 1.148 -3.639 1.439; H 0.415 -1.458 3.443; H 0.770 -3.147 3.849; H 2.039 -2.103 3.189; H -1.135 -3.920 2.349; H -1.509 -2.241 1.925; H -1.177 -3.416 0.648; C -1.746 1.167 -3.445; C -2.247 0.182 -2.394; C -1.945 -1.248 -2.807; N -1.639 0.425 -1.113; C -1.999 1.363 -0.253; C -3.221 2.218 -0.391; N -1.153 1.476 0.757; C -1.369 2.295 1.920; C -0.027 2.811 2.413; C -2.084 1.513 3.018; H -2.193 0.969 -4.422; H -1.980 2.195 -3.163; H -0.660 1.086 -3.540; H -3.339 0.283 -2.323; H -2.326 -1.951 -2.065; H -2.393 -1.483 -3.774; H -0.864 -1.394 -2.885; H -3.843 2.141 0.502; H -2.934 3.266 -0.496; H -3.818 1.937 -1.255; H -1.989 3.163 1.659; H 0.623 1.970 2.667; H -0.144 3.434 3.302; H 0.470 3.396 1.637; H -1.483 0.646 3.304; H -3.052 1.146 2.672; H -2.245 2.128 3.906"}}, {"species": "Zn(iPr-amd)", "name": "(N,N'-diisopropylacetamidinato)zinc", "formula": "C8H17N2Zn", "spin": "doublet", "⟨S²⟩_in_ωB97M-V": 0.752, "starts_relaxed": {"by the learned potential": 32, "by DFT, until clearly higher": 2}, "in_PBE0-D3(BJ)": {"bonds_to_the_centre": [{"ligand": "iPr-amd", "count": 1, "binds": "by 2 of its 2 possible donor atoms", "distances_Å": {"Zn–N": [2.052, 2.059]}, "sum_of_those_bonds'_orders": 0.52, "ligand's_intrinsic_charge_e": -0.75}], "angles_degrees": {"N–Zn–N": [65]}, "centre's_charge_e": {"intrinsic": 0.75, "Bader": 0.56}, "centre's_intrinsic_spin_population": 0.74, "dipole_moment_D": 2.57, "highest_filled_level_eV": -4.77, "orbital_gap_eV": 2.94, "zero_point_energy_kJ_per_mol": 638.9, "entropy_at_298_K_J_per_mol_K": 503, "strongest_harmonic_infrared_bands_[cm⁻¹,km/mol]": [[1358, 121], [1461, 107], [1560, 575], [3042, 88], [3121, 175]], "atoms_Å": "Zn 0.000 0.000 0.000; C -0.093 0.923 3.550; C -1.446 0.895 2.860; C -2.300 -0.254 3.384; N -1.239 0.797 1.439; C -2.109 1.150 0.509; C -3.407 1.846 0.794; N -1.736 0.826 -0.718; C -2.436 1.209 -1.916; C -2.284 0.109 -2.953; C -1.921 2.539 -2.456; H 0.457 0.003 3.335; H -0.206 1.008 4.632; H 0.505 1.763 3.195; H -1.955 1.839 3.102; H -2.445 -0.179 4.465; H -3.282 -0.264 2.908; H -1.813 -1.208 3.168; H -4.242 1.190 0.538; H -3.497 2.123 1.841; H -3.499 2.745 0.184; H -3.508 1.318 -1.701; H -2.801 0.367 -3.879; H -1.226 -0.044 -3.184; H -2.686 -0.834 -2.580; H -0.858 2.456 -2.694; H -2.454 2.831 -3.364; H -2.036 3.335 -1.718"}}, {"species": "iPr-amd", "name": "the neutral radical of the N,N'-diisopropylacetamidinato ligand", "formula": "C8H17N2", "smiles": "CC([N]C(C)C)=NC(C)C", "spin": "doublet", "⟨S²⟩_in_ωB97M-V": 0.785}], "run_times": ["search over shapes, conformers and spins, with the learned potential OrbMol-v2, 3 runs (27 to 55 atoms): 97 to 992 s each on 4 vCPUs (AMD EPYC).", "PBE0-D3(BJ) relaxations and vibrations, in the DFT code (55 atoms): 848 s on 32 vCPUs (AMD EPYC).", "single points in four functionals, with PBE0's charges and bond orders, in the DFT code (55 atoms): 304 s on 32 vCPUs (AMD EPYC).", "PBE0-D3(BJ) relaxations and vibrations, in the DFT code (28 atoms): 386 s on 16 vCPUs (AMD EPYC).", "single points in four functionals, with PBE0's charges and bond orders, in the DFT code (28 atoms): 171 s on 16 vCPUs (AMD EPYC).", "PBE0-D3(BJ) relaxations and vibrations, in the DFT code (27 atoms): 157 s on 8 vCPUs (AMD EPYC).", "single points in four functionals, with PBE0's charges and bond orders, in the DFT code (27 atoms): 99 s on 8 vCPUs (AMD EPYC).", "PBE0-D3(BJ) single points of the two unrelaxed fragments, in the DFT code (28 atoms): 14 s on 16 vCPUs (AMD EPYC)."]}